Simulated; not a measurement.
{"formula": "Ga2BiP", "space_group": "I-42d", "property": "relaxed structure and formation energy", "method": {"name": "r²SCAN+rVV10", "program": "our DFT code", "known_error": "On compounds with a large volume per atom in our tests, it missed measured formation enthalpies by 0.06 eV per atom and volumes by 1.7% on average. Its competing phases and elements may have used one too. Put on one zero, their energies agreed within 0.13 meV per atom in nine of ten, but about one magnetic run in fifty ended in another state."}, "notes": ["A learned potential took the relaxation's first steps, and DFT finished it. No distortion of lower symmetry was looked for, except any that an order of spins or orbitals brings, so the crystal may be unstable against one.", "The values with spin–orbit coupling rest on a further run, with no atom moved. All the others leave it out. In our tests on six compounds, our DFT code and VASP differed by 0.01 eV per atom on average in the coupling's effect on the formation energy.", "The hull is built from a list of measured and predicted phases of these elements, in the same method. Most of those were relaxed by a learned potential and then loosely by DFT, which in a few left the potential's cell as it was.", "Without spin–orbit coupling, which lowers free atoms of Tl, Pb, Bi and Po, the cohesive energy is too high.", "Our list of phases has no other structure of this formula, so none was compared.", "Without spin–orbit coupling, the gap in r²SCAN+rVV10 of a compound of Pb, Bi or Po can be far wider than the real one, as it is in PbTe and Bi₂Te₃.", "With spin–orbit coupling a gap in r²SCAN+rVV10 is usually too narrow, so it needn't be nearer the real one than the gap without."], "caution": "Some of these results are doubtful; see the notes after them.", "structure": {"cell": {"a": 5.877, "c": 11.577}, "sites": [["Ga", "8d", 0.298, 0.25, 0.125], ["Bi", "4a", 0, 0, 0], ["P", "4b", 0, 0, 0.5]], "relaxed_in": "r²SCAN+rVV10", "before_relaxation": {"source": "a calculated one from the Alexandria database", "space_group": "I-42d", "cell": {"a": 5.985, "c": 11.752}, "sites": [["Ga", "8d", 0.2991, 0.25, 0.125], ["Bi", "4a", 0, 0, 0], ["P", "4b", 0, 0, 0.5]]}}, "values": {"formation_energy_eV_per_atom": -0.2, "energy_above_hull_meV_per_atom": 57, "cohesive_energy_eV_per_atom": 3.24, "band_gap_eV": 0.24, "gap_is_direct": true, "least_direct_gap_eV": 0.24, "density_g_per_cm3": 6.3, "volume_Å3_per_atom": 25.0, "magnetic_order": "none", "formation_energy_with_spin_orbit_eV_per_atom": -0.181, "band_gap_with_spin_orbit_eV": 0.0, "dimensions_of_bonding": 3, "is_polar": false, "nearest_neighbours_Å": {"Ga–P": 2.38, "Ga–Bi": 2.71}, "neighbours": {"Ga": "2 P at 2.38 Å (120° apart) and 2 Bi at 2.71 Å", "Bi": "4 Ga at 2.71 Å [tetrahedron, angles 107 to 115°]", "P": "4 Ga at 2.38 Å [PGa₄ tetrahedron, angles 105 to 112°]"}, "shortest_distances_of_other_pairs_Å": {"Ga–Ga": 3.78}, "lowest_mixture_of_other_formulas": [{"formula": "GaP", "space_group": "F-43m", "share_of_atoms": 0.5, "formation_energy_eV_per_atom": -0.515, "structure_is_from": "the Materials Project"}, {"formula": "Bi", "share_of_atoms": 0.25}, {"formula": "Ga", "share_of_atoms": 0.25}], "energy_above_that_mixture_meV_per_atom": 57}, "notes_on_the_results": {"notes": ["With a gap as narrow as this crystal's, r²SCAN+rVV10 can put the wrong valley lowest, as it does in Ge.", "The formation energy is relative to α-Ga, rhombohedral Bi and black P (measured enthalpies start from red P or else from white P, which lies higher).", "No moments survive from a start with parallel spins.", "The band gap is direct, at Γ.", "With spin–orbit coupling any gap is at most 0.02 eV."]}, "run_times": {"relaxation_and_ground_state": ["The learned potential PET-MAD, first guess at the structure, which DFT may not use (8 atoms): 8 s on 4 vCPUs (AMD EPYC).", "Our DFT code, r²SCAN+rVV10 single point, 5 runs (8 atoms): from 6 s (75 k-points, spin-polarised, light settings) to 14 s (200 k-points) on 4 vCPUs (Intel Xeon), summing to 45 s.", "Our DFT code, r²SCAN+rVV10 relaxation (8 atoms, 5×5×5 k-mesh, 5 steps): 12 s on 4 vCPUs (AMD EPYC).", "Our DFT code, r²SCAN+rVV10 single point with band energies, 3 runs (8 atoms, 147 k-points): from 6 s (bands at 3 k-points) to 13 s (bands at 70 k-points) on 4 vCPUs, summing to 26 s.", "Our DFT code, r²SCAN+rVV10+SOC single point with band energies (8 atoms, 75 k-points, bands at 9 k-points): 13 s on 4 vCPUs (AMD EPYC 9R45).", "Together these used 6.9 vCPU-minutes."]}}